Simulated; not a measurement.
{"material": "amorphous SiO₂/largely crystalline HfO₂ with an oxide layer of 50% Nd and 50% P", "family": "dipole layers between amorphous silica and largely crystalline hafnia", "design": {"dopant": "Nd", "codopant": "P", "share": 50}, "added_cations_1e14_per_cm2": {"Nd": 3.63, "P": 3.63}, "method": "Learned potentials made this structure. NEP89 quenched the two films, and PET-MAD relaxed them, and then, with every mass set to 25 u, melted the middle of the stack at 5000 K, held it at 3200 K for 4.5 ps, cooled it to 1400 K in 9 ps and then to 100 K, and relaxed it. r²SCAN in our DFT code at 500 eV (PAW, Γ point, dipole correction) then relaxed it for up to 12 steps, towards 0.12 eV/Å. Atoms tagged 0 stayed where the potentials put them, and those tagged 2 moved as one body. The undoped stacks' and crystalline oxides' values were calculated beforehand in our DFT code, with the same PAW files. A threshold shift is the vacuum step of a blank, which is the same stack with a layer of HfO₂, less this stack's. The learned potential is poor for open 4f shells, so it melted La in place of Nd, and only the DFT relaxation tells the two apart. There Nd is trivalent, with its 4f electrons held in the core, so their levels are left out of the gap. In trials with P alone, no chain of bonds joined the silica to the hafnia in 3 of 16 cells. The shift of such a cell is that of two separate faces with the oxide between them, and not of a bonded gate stack.", "check_against_measurements": "This method missed its check: for six elements, differences between mean shifts were 0.32 V off, where 0.25 was allowed and predicting no change gives 0.44. That supports a large change's direction, and not its size. The other quantities are unchecked. No measured shift was compared for Nd. No measured shift was compared for P.", "limits": "There is no silicon channel, gate metal or fixed charge, and the layer was put at the interface by hand. The potentials have no explicit long-range electrostatics. PET-MAD's energies favour large dipoles more than r²SCAN's do, so it probably exaggerates differences between layers. The slab's free faces can set its gap. The melt's height is fixed by an assumed volume for each oxide, which the added thickness mostly repeats.", "note": "This is one small glass. Its step scatters from glass to glass by 0.6 to 1.2 V, depending on the layer, so only the mean of many is a prediction. A state's shares are as our DFT code divides it among the atoms, and another division would give other shares.", "caution": "Some of these results are doubtful; see the notes after them.", "zero_of_the_shifts": "The blank only adds HfO₂ to HfO₂, which should shift nothing, yet its vacuum step lies 0.26 ± 0.05 V from that of the stack with no layer, for an unknown cause. So the zero of these shifts is unsure by about that much, and those from the blank were mostly more negative than the measured ones.", "threshold_shift_of_all_cells_V": {"mean": -0.519, "standard_error": 0.081, "cells": 128, "mean_from_the_stack_with_no_layer": -0.254}, "r2SCAN": {"vacuum_step_hafnia_less_silica_eV": -1.455, "slab_gap_eV": 3.646, "highest_filled_state_shares": {"O": 0.95, "Si": 0.04, "Hf": 0.0, "P": 0.0, "Nd": 0.01}, "lowest_empty_state_shares": {"O": 0.42, "Si": 0.0, "Hf": 0.54, "P": 0.0, "Nd": 0.04}, "threshold_shift_V": 0.486, "largest_force_left_eV_per_angstrom": 0.086, "dopants": {"Nd": {"effective_coordination_number": 4.97, "oxygen_bond_angstrom": 2.358, "share_of_its_oxygens_on_Si": 0.3, "share_of_its_oxygens_on_Hf": 0.35}, "P": {"effective_coordination_number": 3.91, "oxygen_bond_angstrom": 1.539, "share_of_its_oxygens_on_Si": 0.19, "share_of_its_oxygens_on_Hf": 0.31}}, "Si_O_Si_bridges": 43, "oxygens_on_one_Si": 10, "O_O_bonds": 0}, "structure_from_the_learned_potentials": {"cell_angstrom": [10.5, 10.5, 30.0], "elements": "O O O Si O O Si O O Si Si Si O O Si Si O Si O Si O Si Si Si O O Si O Si O O O Si Si O O Si O O Si O O Si O O O O O O O O O O Si O Si Si O O Si O O O O O O O O Si O O O O Hf Hf O O O O O O O O Hf Hf O O Hf O O O Hf O O O O Hf Hf O O O O Hf O Hf O O O Hf O Hf Hf O O O O O Hf Hf Hf O O O Hf Hf O O Hf O Hf O O O Hf O Hf O O O O Hf O Hf O P O O O Nd O P O O O Nd Nd O P Nd O O O O P O O O O", "tags": "011011110011110001000010000011011101011110111101000011001110011110001010212112212221211212111111112222111222212212111221122122111222221121122211111111111111111111111111", "positions_angstrom": [[9.99, 1.163, 5.389], [7.577, 0.438, 11.148], [1.655, 0.053, 11.401], [6.334, 0.602, 7.179], [9.56, 6.559, 11.063], [6.969, 6.336, 9.848], [6.909, 3.503, 11.739], [1.435, 6.879, 12.229], [8.33, 4.993, 7.882], [7.31, 4.896, 9.146], [0.538, 1.426, 9.038], [3.737, 7.548, 9.333], [10.019, 9.055, 11.755], [1.0, 2.578, 10.077], [10.016, 8.405, 7.77], [2.273, 7.023, 6.999], [2.165, 5.665, 6.101], [9.546, 8.089, 10.549], [5.89, 4.426, 8.465], [10.462, 2.546, 6.178], [2.137, 4.033, 8.17], [7.879, 7.685, 5.956], [4.079, 2.229, 11.29], [8.198, 4.75, 6.265], [9.816, 9.944, 7.269], [5.176, 10.099, 6.627], [4.969, 8.501, 6.849], [7.59, 0.715, 6.16], [8.156, 0.974, 12.553], [0.036, 8.22, 9.287], [8.616, 7.689, 7.393], [5.639, 2.525, 11.408], [0.049, 0.047, 11.437], [0.415, 5.809, 11.576], [2.608, 6.528, 8.524], [7.69, 3.843, 10.322], [9.007, 10.452, 5.944], [3.406, 1.973, 12.791], [3.339, 3.484, 10.569], [7.103, 9.856, 10.031], [3.897, 0.854, 10.441], [3.49, 7.952, 6.404], [6.067, 7.313, 10.848], [0.004, 4.963, 12.919], [10.024, 0.547, 9.962], [1.019, 8.404, 14.733], [8.546, 9.016, 5.192], [7.971, 2.594, 12.63], [6.987, 0.029, 8.544], [0.841, 7.789, 7.048], [8.214, 6.169, 5.422], [1.482, 3.083, 5.818], [4.509, 6.8, 10.537], [2.01, 9.514, 15.348], [6.249, 7.796, 6.111], [5.566, 3.624, 7.066], [1.966, 3.833, 9.759], [8.217, 8.696, 9.931], [1.852, 0.488, 8.778], [2.477, 4.132, 6.586], [10.492, 2.224, 7.761], [7.574, 0.243, 13.835], [5.884, 8.961, 10.564], [2.932, 8.852, 9.857], [6.643, 7.343, 12.327], [5.664, 2.043, 7.379], [4.088, 3.887, 6.438], [4.992, 8.235, 8.438], [2.632, 10.397, 10.094], [6.736, 4.058, 6.018], [1.156, 5.066, 10.379], [9.41, 3.754, 5.835], [3.655, 0.535, 22.794], [9.012, 0.39, 20.617], [2.242, 5.792, 23.279], [2.923, 3.716, 18.953], [2.302, 9.296, 21.27], [8.863, 2.293, 24.759], [8.865, 9.289, 24.76], [5.751, 4.066, 20.152], [1.127, 0.542, 22.994], [6.378, 4.044, 22.994], [0.806, 9.293, 24.806], [3.754, 4.251, 20.674], [10.159, 0.542, 24.386], [10.436, 0.814, 18.908], [1.471, 10.091, 16.716], [2.244, 9.292, 23.279], [2.505, 5.723, 21.191], [8.864, 5.794, 24.761], [7.148, 4.046, 15.435], [6.433, 5.84, 19.382], [10.475, 2.667, 20.572], [4.699, 3.934, 16.079], [7.995, 0.959, 18.905], [9.828, 8.477, 17.719], [3.221, 7.614, 20.525], [6.64, 2.377, 19.5], [8.907, 7.536, 22.802], [3.613, 9.29, 24.752], [8.907, 0.537, 22.803], [0.805, 2.293, 24.807], [1.208, 6.535, 14.153], [7.814, 2.229, 21.175], [0.968, 9.438, 18.558], [6.379, 0.544, 22.994], [3.654, 4.039, 22.796], [1.126, 4.042, 22.991], [4.907, 7.542, 24.381], [7.636, 5.861, 21.058], [7.495, 9.293, 23.287], [2.242, 2.293, 23.278], [7.83, 9.336, 21.137], [6.053, 2.292, 24.807], [4.615, 6.222, 19.869], [4.673, 8.984, 20.298], [5.088, 1.39, 19.904], [4.906, 0.541, 24.379], [10.159, 4.041, 24.385], [1.566, 2.206, 19.407], [2.691, 2.388, 21.142], [1.128, 7.541, 22.993], [6.38, 7.544, 22.996], [9.282, 4.224, 20.756], [4.907, 4.042, 24.38], [6.054, 5.792, 24.808], [2.044, 7.88, 18.976], [9.046, 7.596, 20.665], [10.214, 9.193, 20.316], [7.494, 2.293, 23.286], [3.612, 2.29, 24.749], [3.614, 5.793, 24.751], [0.807, 5.791, 24.806], [10.159, 7.541, 24.385], [0.703, 5.033, 15.412], [3.79, 0.157, 20.7], [3.656, 7.538, 22.794], [0.684, 3.063, 17.709], [8.386, 3.781, 18.978], [8.904, 4.04, 22.803], [7.494, 5.793, 23.288], [6.053, 9.294, 24.807], [9.371, 2.265, 17.887], [3.487, 8.782, 15.561], [3.197, 1.556, 14.29], [7.501, 9.201, 17.03], [9.851, 0.971, 12.591], [6.414, 2.617, 17.371], [6.802, 0.589, 15.843], [9.011, 1.891, 16.02], [3.98, 7.29, 15.684], [7.902, 7.362, 18.794], [4.498, 1.266, 14.978], [6.303, 5.129, 17.546], [10.324, 3.114, 14.431], [7.134, 6.237, 14.151], [5.42, 7.305, 15.285], [6.136, 3.949, 16.552], [2.576, 4.531, 16.768], [10.167, 5.949, 20.504], [2.266, 2.631, 14.887], [6.486, 4.723, 12.617], [3.658, 6.692, 17.025], [8.409, 8.015, 17.351], [8.4, 6.975, 16.267], [3.128, 6.429, 14.659], [2.452, 0.418, 19.181], [2.309, 0.238, 14.261]]}, "structure_after_r2SCAN": {"cell_angstrom": [10.5, 10.5, 30.0], "elements": "O O O Si O O Si O O Si Si Si O O Si Si O Si O Si O Si Si Si O O Si O Si O O O Si Si O O Si O O Si O O Si O O O O O O O O O O Si O Si Si O O Si O O O O O O O O Si O O O O Hf Hf O O O O O O O O Hf Hf O O Hf O O O Hf O O O O Hf Hf O O O O Hf O Hf O O O Hf O Hf Hf O O O O O Hf Hf Hf O O O Hf Hf O O Hf O Hf O O O Hf O Hf O O O O Hf O Hf O P O O O Nd O P O O O Nd Nd O P Nd O O O O P O O O O", "tags": "011011110011110001000010000011011101011110111101000011001110011110001010212112212221211212111111112222111222212212111221122122111222221121122211111111111111111111111111", "positions_angstrom": [[9.99, 1.163, 5.389], [7.57, 0.471, 11.117], [1.642, 0.042, 11.378], [6.334, 0.602, 7.179], [9.497, 6.551, 10.97], [6.948, 6.348, 9.806], [6.927, 3.546, 11.75], [1.341, 6.852, 12.176], [8.33, 4.993, 7.882], [7.31, 4.896, 9.146], [0.535, 1.415, 9.032], [3.736, 7.55, 9.335], [9.979, 9.05, 11.747], [1.011, 2.556, 10.075], [10.016, 8.405, 7.77], [2.273, 7.023, 6.999], [2.165, 5.665, 6.101], [9.51, 8.096, 10.526], [5.89, 4.426, 8.465], [10.462, 2.546, 6.178], [2.137, 4.033, 8.17], [7.879, 7.685, 5.956], [4.102, 2.236, 11.262], [8.198, 4.75, 6.265], [9.816, 9.944, 7.269], [5.176, 10.099, 6.627], [4.969, 8.501, 6.849], [7.59, 0.715, 6.16], [8.14, 0.986, 12.528], [0.027, 8.251, 9.289], [8.616, 7.689, 7.393], [5.654, 2.568, 11.404], [0.038, 0.031, 11.419], [0.327, 5.786, 11.507], [2.608, 6.528, 8.524], [7.709, 3.865, 10.329], [9.007, 10.452, 5.944], [3.463, 1.912, 12.756], [3.329, 3.494, 10.58], [7.082, 9.871, 10.027], [3.899, 0.873, 10.395], [3.49, 7.952, 6.404], [6.075, 7.337, 10.817], [-0.136, 4.948, 12.832], [10.013, 0.545, 9.951], [0.948, 8.361, 14.698], [8.546, 9.016, 5.192], [7.997, 2.613, 12.623], [6.987, 0.029, 8.544], [0.841, 7.789, 7.048], [8.214, 6.169, 5.422], [1.482, 3.083, 5.818], [4.511, 6.816, 10.546], [1.978, 9.459, 15.267], [6.249, 7.796, 6.111], [5.566, 3.624, 7.066], [1.96, 3.822, 9.754], [8.188, 8.709, 9.908], [1.844, 0.479, 8.759], [2.477, 4.132, 6.586], [10.492, 2.224, 7.761], [7.527, 0.259, 13.788], [5.854, 8.994, 10.556], [2.932, 8.857, 9.846], [6.726, 7.411, 12.262], [5.664, 2.043, 7.379], [4.088, 3.887, 6.438], [4.992, 8.235, 8.438], [2.634, 10.402, 10.078], [6.736, 4.058, 6.018], [1.109, 5.041, 10.342], [9.41, 3.754, 5.835], [3.674, 0.781, 22.607], [9.006, 0.611, 20.441], [2.261, 6.037, 23.092], [2.903, 3.919, 18.751], [2.309, 9.535, 21.078], [8.882, 2.539, 24.571], [8.884, 9.535, 24.572], [5.731, 4.256, 20.005], [1.146, 0.788, 22.806], [6.397, 4.289, 22.807], [0.824, 9.538, 24.618], [3.731, 4.497, 20.463], [10.178, 0.787, 24.199], [10.417, 1.027, 18.788], [1.437, 10.204, 16.554], [2.262, 9.537, 23.092], [2.504, 5.973, 21.002], [8.883, 6.039, 24.574], [7.311, 4.254, 15.359], [6.433, 6.004, 19.199], [10.475, 2.923, 20.427], [4.806, 4.011, 15.746], [7.981, 1.161, 18.727], [9.801, 8.668, 17.616], [3.247, 7.852, 20.332], [6.626, 2.585, 19.316], [8.926, 7.782, 22.614], [3.632, 9.535, 24.565], [8.926, 0.783, 22.616], [0.824, 2.538, 24.62], [1.096, 6.501, 14.086], [7.797, 2.453, 20.989], [0.974, 9.659, 18.427], [6.398, 0.79, 22.806], [3.673, 4.285, 22.608], [1.145, 4.287, 22.804], [4.926, 7.787, 24.193], [7.634, 6.078, 20.883], [7.514, 9.539, 23.099], [2.26, 2.539, 23.091], [7.824, 9.564, 20.953], [6.072, 2.538, 24.62], [4.651, 6.453, 19.724], [4.684, 9.238, 20.109], [5.064, 1.598, 19.629], [4.925, 0.787, 24.192], [10.178, 4.287, 24.198], [1.547, 2.424, 19.256], [2.703, 2.622, 20.963], [1.147, 7.787, 22.806], [6.399, 7.789, 22.808], [9.268, 4.464, 20.569], [4.926, 4.287, 24.193], [6.072, 6.037, 24.621], [2.088, 8.127, 18.782], [9.036, 7.821, 20.468], [10.215, 9.408, 20.185], [7.512, 2.539, 23.098], [3.631, 2.536, 24.562], [3.633, 6.039, 24.563], [0.826, 6.036, 24.618], [10.178, 7.787, 24.198], [0.703, 4.921, 15.267], [3.793, 0.397, 20.51], [3.675, 7.783, 22.607], [0.684, 3.17, 17.514], [8.376, 3.995, 18.792], [8.923, 4.286, 22.616], [7.513, 6.038, 23.1], [6.072, 9.54, 24.62], [9.347, 2.45, 17.708], [3.391, 8.662, 15.598], [3.2, 1.447, 14.221], [7.474, 9.339, 16.856], [9.843, 0.963, 12.579], [6.45, 2.753, 17.172], [6.787, 0.722, 15.776], [8.978, 1.967, 15.868], [3.865, 7.165, 15.628], [7.873, 7.515, 18.596], [4.477, 1.219, 14.981], [6.224, 5.238, 17.392], [10.278, 3.063, 14.254], [7.089, 6.353, 14.125], [5.315, 7.188, 15.249], [6.185, 4.088, 16.353], [2.603, 4.347, 16.476], [10.154, 6.182, 20.31], [2.204, 2.485, 14.79], [6.53, 4.765, 12.632], [3.516, 6.489, 16.927], [8.412, 8.181, 17.184], [8.449, 7.15, 16.085], [3.028, 6.373, 14.541], [2.44, 0.648, 18.998], [2.393, 0.093, 14.122]]}, "notes_on_the_results": {"known_limit": "Where our DFT code holds a lanthanide's 4f shell in the core, it uses pslibrary's PAW files with an added f projector. That projector was set by agreement with VASP, so a repeat in VASP isn't wholly independent. "}, "run_times": ["melt and quench of 2 cells with the learned potential PET-MAD, 64 runs (168 atoms): 2,090 to 5,038 s each on 4 vCPUs (AMD EPYC, Intel Xeon).", "r²SCAN relaxation in our DFT code, 128 runs (168 atoms): 156 to 801 s each on 16 vCPUs (AMD EPYC, Intel Xeon).", "HSE06 single point in our DFT code, 4 runs (168 atoms): 459 to 855 s each on 16 vCPUs (AMD EPYC, Intel Xeon)."]}